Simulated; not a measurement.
{"formula": "Mo3SeCl7", "space_group": "Cm", "property": "effective masses", "method": {"name": "r²SCAN+U+rVV10 without spin–orbit coupling or phonons, as the bare bands' conductivity masses, averaged over each edge's carriers at 300 K", "program": "The DFT code and BoltzTraP2 26.3.1"}, "notes": ["The layers lie in the ab plane.", "A carrier's mass is the harmonic mean over directions.", "The distance to the next band is the least at one k-point, among the states within 0.1 eV of the edge.", "The moments are held in their order, which a real crystal may have lost at 300 K. Another order, even of nearly the same energy, can halve or double a heavy mass.", "Values are capped at 50 mₑ. A heavier mass is only rough, and the interpolation's noise can make it far too light.", "These masses can depend strongly on the U, and with the same U two codes differed by a quarter in one of our tests. Real carriers in such a crystal may hop as small polarons, which are left out.", "The remaining notes are on the crystal's structure and ground state.", "r²SCAN+U+rVV10 can choose the wrong magnetic order, or give one to a crystal that really has none."], "caution": "Some of these results are doubtful; see the notes after them.", "structure": {"cell": {"a": 12.433, "b": 6.778, "c": 8.576, "beta": 135.34}, "sites": [["Mo", "2a", 0, 0, 0], ["Mo", "4b", 0.2442, 0.2096, 0.0066], ["Se", "2a", 0.0166, 0, 0.717], ["Cl", "2a", 0.4607, 0, 0.272], ["Cl", "2a", 0.5686, 0, 0.794], ["Cl", "2a", 0.9403, 0, 0.2313], ["Cl", "4b", 0.203, 0.2445, 0.2473], ["Cl", "4b", 0.3001, 0.2425, 0.7821]], "relaxed_in": "r²SCAN+U+rVV10 (U = 2.7 eV on Mo)", "starting_structure": "a calculated one from the Alexandria database"}, "values": {"electron_mass_mₑ": 11, "electron_masses_by_direction_mₑ": {"at 2° from c": 6.0, "along b": 12, "at 2° from the normal to the bc plane": "over 50"}, "electron_mass_within_layers_mₑ": 11, "electron_density_of_states_mass_mₑ": 8.4, "effective_density_of_conduction_states_at_300_K_per_cm3": 6.1e+20, "distance_to_the_next_conduction_band_of_its_spin_eV": 0.0, "hole_mass_mₑ": 32, "hole_masses_by_direction_mₑ": {"along b": 20, "at 3° from c": 39, "at 3° from the normal to the bc plane": "over 50"}, "hole_mass_within_layers_mₑ": 28, "hole_density_of_states_mass_mₑ": 13, "effective_density_of_valence_states_at_300_K_per_cm3": 1.2e+21, "distance_to_the_next_valence_band_of_its_spin_eV": 0.03}, "ground_state": {"method": "r²SCAN+U+rVV10", "program": "dft", "energy_above_hull_meV_per_atom": 165, "magnetic_order": "antiferromagnetic"}, "notes_on_the_results": {"notes": ["Electrons: 6.01 mₑ at 2° from c, 11.7 along b and 71 at 2° from the normal to the bc plane, with a harmonic mean of 11.3. Within the layers the mass runs from 10.5 mₑ along a to 11.7 along b, with a harmonic mean of 11.1. Their density-of-states mass, with all bands and valleys, is 8.38 mₑ. At the edge's own wavevector, the next band of its spin lies 0.09 eV higher. Among the states within 0.1 eV of the edge, that vertical distance falls to zero.", "Holes: 19.9 mₑ along b, 38.8 at 3° from c and 55 at 3° from the normal to the bc plane, with a harmonic mean of 31.9. Within the layers the mass runs from 19.9 mₑ along b to 46.4 along a, with a harmonic mean of 27.9. Their density-of-states mass, with all bands and valleys, is 13.0 mₑ. At the edge's own wavevector, the next band of its spin lies 0.07 eV lower. Among the states within 0.1 eV of the edge, that vertical distance falls to about 0.03 eV.", "The magnetic cell is twice as large as the crystal's primitive cell. That folds the bands, so the next band can be the same one, brought from another wavevector.", "The remaining notes are on the crystal's structure and ground state.", "The crystal's relaxation moved far from the starting structure.", "Started from a learned potential's guess instead, DFT relaxes the crystal into another form, with space group Cm and 24.34 Å³ per atom, which is 151 meV per atom lower.", "Another structure of this formula, one from Alexandria in space group Cm too but with its atoms arranged differently, lies 151 meV per atom below the crystal.", "The gap in r²SCAN+U+rVV10 may be too narrow, but a U on Mo or W can also open a gap in a crystal that is really a metal."], "on_the_method": {"known_error": "We have no test on magnets or on bands as narrow as its electrons' and holes', whose masses depend strongly on the functional and the U, and whose real carriers often hop as small polarons."}}, "run_times": {"this_property": ["r²SCAN+U+rVV10 single point with band energies, 5 runs (22 atoms, 80 k-points, spin-polarised): from 39 s (bands at 12 k-points) to 4.0 min (bands at 320 k-points) on 16 vCPUs (Intel Xeon), summing to 11 min.", "BoltzTraP2, band interpolation and Boltzmann transport (22 atoms, 22 bands, 250 irreducible k-points): 6 s on 4 vCPUs (Intel Xeon).", "Together these used 2.9 vCPU-hours."]}}